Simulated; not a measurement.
{"material": "P6₃/mmc Tl(0001) on Pm-3m RuAl(110)", "family": "joints between two conductors", "design": {"substrate": "RuAl", "film": "Tl", "fit": 1}, "method": "One abrupt interface between two stoichiometric slabs in vacuum, at 0 K, with the film strained to the substrate. Indices are on the axes of each space group's standard setting. Each crystal was relaxed beforehand in r²SCAN+rVV10 in VASP. The learned potential PET-MAD ranked its faces and endings, and with D3 chose the arrangement, and but for magnetic metals and some other magnets set the film's thinning and inner displacements and each slab's far face, which DFT holds as they are. r²SCAN+rVV10 in our DFT code (PAW, 480 eV, dipole correction) relaxed up to 6 Å on each side of the interface, and the same atoms of each slab alone, for up to three pairs of endings. The values are those of the pair with the highest work of separation less the cost of its two cuts, which is the potential's less what the bare slabs gain in DFT.", "check_against_measurements": {"summary": "The works were compared with published values for 30 pairs. The 6 pairs of solid elements, whose values rest on estimated surface energies, were 0.27 J/m² off (root mean square), but the 24 of a metal on a carbide, nitride or boride, mostly measured as liquid drops and then raised by 28% (the median by which the solid metals' calculated surface energies exceed their liquids' measured surface tensions), were 1.3 J/m² too high on average, and their differences hardly beat predicting none (1.15 against 1.26 J/m²). The work functions of 41 faces, nearly all of elements, were 0.31 eV off, and 0.11 eV too low on average. Works between other compounds, and the distance, are unchecked. About a fifth of the library was added after this comparison: most of its magnets, ordered alloys and semimetals, every crystal of over 24 atoms, and those with Pr, Nd or a noble gas.", "properties": {"work of separation": {"bar": "missed, with an error in a change of 1.18 J/m², against a bar of 0.45 and 1.44 for predicting no change", "least_change_taken_as_resolved": "1.45 J/m²"}, "contact potential": {"bar": "missed, with an error in a change of 0.41 eV, against a bar of 0.30 and 0.82 for predicting no change", "least_change_taken_as_resolved": "0.45 eV"}}}, "warnings": ["Nothing tests how far the two crystals would react in time, or whether this interface could be grown. Other faces, endings or oxygen contents can give very different values."], "substrate": {"formula": "RuAl", "space_group": "Pm-3m", "lattice_lengths_A": [2.979, 2.979, 2.979], "face": "(110)", "cells_in_the_ending": 1, "outer_planes_before_relaxing": "RuAl, RuAl at 2.1 Å", "on_the_relaxed_bare_face": "each element's outermost atom lies at a depth of 0.0 Å for Ru and 0.0 Å for Al", "bare_work_function_eV": 4.82}, "film": {"formula": "Tl", "space_group": "P6_3/mmc", "lattice_lengths_A": [3.499, 3.499, 5.533], "face": "(0001)", "cells_in_the_ending": 1, "outer_planes_before_relaxing": "Tl, Tl at 2.8 Å", "note": "The lattice lengths are the unstrained crystal's, and the bare levels the strained film's.", "bare_work_function_eV": 3.72}, "fit": "5 cells of Tl(0001) on 4 of RuAl(110), with [1-100] along [001], in 50.2 Å² and 73 atoms; the film is strained by −1.7% and −3.7% in the plane and +3.2% along its normal", "values": {"work_of_separation_J_per_m2": 2.09, "shortest_distance_across_A": 2.77, "contact_potential_eV": -1.1}, "standard_errors": {}, "definitions": {"work_of_separation_J_per_m2": "The energy to part the interface into two relaxed slabs, with the film still strained.", "shortest_distance_across_A": "The shortest distance between an atom of the substrate and one of the film.", "contact_potential_eV": "The film's work function less the substrate's, on the bare faces that join."}, "search": ["the learned potential PET-MAD, with D3's dispersion, relaxed 32 placings, and has a work of separation of 2.13 J/m² for this one", "RuAl ends, before relaxing and in one cell of its face, in RuAl, RuAl at 2.1 Å", "Tl ends, before relaxing and in one cell of its face, in Tl, Tl at 2.8 Å"], "other_endings": [], "bonding": "shortest distance across 2.77 Å (Tl–Al, the film's atom first); contacts within 1.17 times their covalent radii and 0.7 Å of both atoms' shortest: Tl–Al 8.0 per nm² at 2.77–3.02 Å, Tl–Ru 19.9 per nm² at 2.80–3.39 Å", "structure": {"cell_A": [[-5.957, 0.0, 0.0], [-2.979, -8.425, 0.0], [0.0, 0.0, 38.4]], "symbols": "Ru Al Ru Al Ru Al Ru Al Ru Al Ru Al Ru Al Ru Al Ru Al Ru Al Ru Al Ru Al Ru Al Ru Al Ru Al Ru Al Ru Al Ru Al Ru Al Ru Al Ru Al Ru Al Ru Al Ru Al Tl Tl Tl Tl Tl Tl Tl Tl Tl Tl Tl Tl Tl Tl Tl Tl Tl Tl Tl Tl Tl Tl Tl Tl Tl", "substrate_atoms": 48, "positions_from_the_learned_potential_A": [[-5.95, -2.11, 6.96], [-4.46, -4.22, 6.99], [-5.96, -4.22, 9.07], [-4.47, -2.11, 9.03], [-5.96, -2.11, 11.14], [-4.47, -4.21, 11.15], [-5.96, -4.21, 13.25], [-4.47, -2.11, 13.22], [-5.95, -2.11, 15.31], [-4.47, -4.21, 15.37], [-5.97, -4.22, 17.53], [-4.47, -2.08, 17.32], [-2.98, -2.11, 6.96], [-7.44, -4.22, 6.99], [-2.98, -4.22, 9.07], [-1.49, -2.11, 9.03], [-2.98, -2.11, 11.14], [-7.45, -4.21, 11.15], [-2.98, -4.21, 13.25], [-1.49, -2.11, 13.22], [-2.99, -2.11, 15.31], [-7.45, -4.22, 15.36], [-2.96, -4.22, 17.53], [-1.49, -2.13, 17.27], [-5.95, -6.32, 6.96], [-1.49, -0.0, 6.99], [-2.98, -0.0, 9.07], [-4.47, -6.32, 9.03], [-5.96, -6.32, 11.14], [-1.49, -0.0, 11.15], [-2.98, -0.0, 13.25], [-4.47, -6.32, 13.22], [-5.96, -6.32, 15.31], [-1.49, -0.0, 15.36], [-2.94, -0.0, 17.56], [-4.47, -6.27, 17.28], [-2.98, -6.32, 6.96], [-4.46, -0.0, 6.99], [-5.96, -0.0, 9.07], [-7.44, -6.32, 9.03], [-2.98, -6.32, 11.14], [-4.47, -0.0, 11.15], [-5.95, -0.0, 13.25], [-7.45, -6.32, 13.22], [-2.98, -6.32, 15.31], [-4.47, -0.0, 15.39], [-0.04, -0.0, 17.55], [-7.45, -6.37, 17.3], [-3.57, -6.64, 31.44], [-4.56, -4.96, 28.59], [-3.57, -6.64, 25.73], [-4.82, -5.25, 22.75], [-4.47, -7.04, 19.96], [-6.55, -8.32, 31.44], [-7.54, -6.64, 28.59], [-6.55, -8.32, 25.73], [-7.79, -6.91, 22.67], [-4.47, -0.14, 19.87], [-3.57, -3.27, 31.44], [-4.56, -1.59, 28.59], [-3.57, -3.27, 25.73], [-4.8, -1.88, 22.66], [-4.46, -3.67, 19.86], [-0.59, -1.58, 31.44], [-4.56, -8.33, 28.59], [-0.59, -1.58, 25.73], [-1.83, -0.17, 22.96], [-1.5, -1.8, 20.02], [-6.55, -4.95, 31.44], [-1.58, -3.27, 28.59], [-6.55, -4.95, 25.73], [-1.85, -3.56, 22.85], [-7.44, -5.07, 19.88]], "relaxed_positions_A": [[-5.95, -2.11, 6.96], [-4.46, -4.22, 6.99], [-5.96, -4.22, 9.07], [-4.47, -2.11, 9.03], [-5.96, -2.11, 11.14], [-4.47, -4.21, 11.15], [-5.96, -4.21, 13.26], [-4.47, -2.11, 13.22], [-5.95, -2.1, 15.31], [-4.48, -4.21, 15.39], [-5.99, -4.21, 17.55], [-4.48, -2.08, 17.34], [-2.98, -2.11, 6.96], [-7.44, -4.22, 6.99], [-2.98, -4.22, 9.07], [-1.49, -2.11, 9.03], [-2.98, -2.11, 11.14], [-7.45, -4.21, 11.15], [-2.98, -4.21, 13.26], [-1.49, -2.11, 13.23], [-3.0, -2.11, 15.31], [-7.45, -4.21, 15.38], [-2.97, -4.21, 17.54], [-1.49, -2.13, 17.27], [-5.95, -6.32, 6.96], [-1.49, -0.0, 6.99], [-2.98, -0.0, 9.07], [-4.47, -6.32, 9.03], [-5.96, -6.32, 11.14], [-1.49, -0.0, 11.15], [-2.99, -0.0, 13.26], [-4.47, -6.32, 13.23], [-5.97, -6.32, 15.32], [-1.5, -0.0, 15.36], [-2.92, -0.01, 17.56], [-4.48, -6.27, 17.29], [-2.98, -6.32, 6.96], [-4.46, -0.0, 6.99], [-5.96, -0.0, 9.07], [-7.44, -6.32, 9.03], [-2.98, -6.32, 11.14], [-4.47, -0.0, 11.15], [-5.95, 0.0, 13.26], [-7.45, -6.32, 13.23], [-2.98, -6.32, 15.32], [-4.47, 0.0, 15.42], [-0.07, 0.0, 17.54], [-7.45, -6.37, 17.33], [-3.89, -6.87, 31.44], [-4.88, -5.19, 28.59], [-3.89, -6.87, 25.73], [-4.62, -5.24, 22.82], [-4.48, -7.02, 20.0], [-6.87, -8.56, 31.44], [-7.86, -6.88, 28.59], [-6.87, -8.56, 25.73], [-7.59, -6.86, 22.68], [-4.49, -0.12, 19.87], [-3.89, -3.5, 31.44], [-4.88, -1.82, 28.59], [-3.89, -3.5, 25.73], [-4.62, -1.85, 22.65], [-4.49, -3.68, 19.91], [-0.91, -1.82, 31.44], [-4.88, -8.56, 28.59], [-0.91, -1.82, 25.73], [-1.65, -0.16, 22.94], [-1.53, -1.8, 20.02], [-6.87, -5.19, 31.44], [-1.9, -3.51, 28.59], [-6.87, -5.19, 25.73], [-1.65, -3.51, 22.88], [-7.47, -5.05, 19.94]], "largest_force_eV_per_A": 0.023}, "run_times": ["structure search with the learned potential PET-MAD and D3 (73 atoms): 99 s on 16 vCPUs (AMD EPYC).", "r²SCAN+rVV10 relaxation of a slab in our DFT code, 3 runs (25 to 73 atoms): 46 to 128 s each on 16 vCPUs (AMD EPYC, Intel Xeon).", "r²SCAN+rVV10 single point of a slab in our DFT code, 3 runs (25 to 73 atoms): 39 to 101 s each on 16 vCPUs (AMD EPYC, Intel Xeon)."]}